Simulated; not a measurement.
{"formula": "LaIr4B4", "space_group": "P4_2/n", "property": "Seebeck coefficient against doping and temperature", "of": {"carriers": "electrons"}, "method": {"name": "Boltzmann equation at a constant relaxation time, on HSE06's bands with spin–orbit coupling, as our own script fitted them to its levels and r²SCAN's", "program": "The DFT code and BoltzTraP2 26.3.1", "known_error": "In our tests on five undoped semimetals at 300 K, it had the wrong sign in two, and missed the measured coefficients by 8 to 79 μV/K, while it gave another, Fe₂VAl, a false gap of about 1 eV. In later tests with the DFT code on ScAs and WSi₂, whose bands overlap by over 1 eV, it had the right signs, and missed their small coefficients by up to 7 μV/K. Our only test on a doped crystal whose bands overlap by over 0.1 eV in r²SCAN was Cu₃SbSe₄, which is really a semiconductor, and there it missed measured coefficients by up to 370 μV/K."}, "notes": ["Each mass is that of one parabolic band with as many electrons and the same conductivity or Seebeck coefficient. Those are of the electrons alone, and count the undoped crystal's own among them. The Seebeck mass is null where no such band was found.", "The values without an axis are for grains of all orientations side by side.", "While one sign of carrier conducts, the coefficient depends on how the relaxation time changes with energy, and not on its length. The second set of values has scattering in proportion to the density of states, which in doped crystals missed measurements by more, nearly always falling short, and sometimes had the wrong sign. Among undoped semimetals it had the measured sign in CoSi, NbP, NbAs, TaAs and ScAs, but on r²SCAN's bands not in Fe₂VAl.", "Doping only moves the Fermi level in the static crystal's bands, which is crude at 10²¹ per cm³. Phonon drag and polarons are left out, and whether the crystal can be so doped or so heated isn't calculated.", "The remaining notes are on the crystal's structure and ground state.", "A real form can lie above another if it is made at high pressure or temperature. DFT can also misrank two forms, as r²SCAN puts rutile above anatase, and hcp Co above bcc."], "caution": "Some of these results are doubtful; see the notes after them.", "structure": {"origin_choice": 2, "cell": {"a": 7.717, "c": 3.96}, "sites": [["La", "2a", 0.25, 0.25, 0.25], ["Ir", "8g", 0.0909, 0.6408, 0.1438], ["B", "8g", 0.0296, 0.9082, 0.1445]], "relaxed_in": "r²SCAN", "starting_structure": "a measured one from the Crystallography Open Database"}, "values": {"net_doping_per_cm3": [1e+18, 1e+19, 1e+20, 1e+21], "seebeck_coefficient_microvolt_per_K": {"300 K": [5, 6, 7, 10], "600 K": [8, 8, 9, 11], "900 K": [13, 13, 13, 14]}, "seebeck_coefficient_with_scattering_by_density_of_states_microvolt_per_K": {"300 K": [1, 1, 0, -2], "600 K": [9, 9, 9, 8], "900 K": [9, 10, 10, 13]}, "seebeck_coefficient_by_axis_microvolt_per_K": {"a": {"300 K": [-20, -20, -18, -13], "600 K": [-36, -36, -35, -31], "900 K": [-42, -42, -42, -40]}, "c": {"300 K": [14, 14, 15, 21], "600 K": [23, 23, 24, 31], "900 K": [33, 33, 34, 39]}}, "conductivity_over_relaxation_time_1e18_per_ohm_m_s": {"300 K": [120, 120, 120, 110], "600 K": [110, 110, 110, 110], "900 K": [110, 110, 110, 110]}, "conductivity_over_relaxation_time_by_axis_1e18_per_ohm_m_s": {"a": {"300 K": [45, 45, 45, 51], "600 K": [44, 44, 44, 51], "900 K": [45, 45, 45, 51]}, "c": {"300 K": [260, 260, 260, 220], "600 K": [250, 250, 250, 220], "900 K": [240, 240, 240, 220]}}, "undoped_seebeck_coefficient_microvolt_per_K": {"300 K": 5, "600 K": 8, "900 K": 13}, "undoped_seebeck_coefficient_with_scattering_by_density_of_states_microvolt_per_K": {"300 K": 1, "600 K": 9, "900 K": 9}, "undoped_seebeck_coefficient_by_axis_microvolt_per_K": {"a": {"300 K": -20, "600 K": -36, "900 K": -42}, "c": {"300 K": 14, "600 K": 23, "900 K": 33}}, "undoped_conductivity_over_relaxation_time_1e18_per_ohm_m_s": {"300 K": 120, "600 K": 110, "900 K": 110}, "undoped_conductivity_over_relaxation_time_by_axis_1e18_per_ohm_m_s": {"a": {"300 K": 45, "600 K": 44, "900 K": 45}, "c": {"300 K": 260, "600 K": 250, "900 K": 240}}, "undoped_carriers_of_each_sign_per_cm3": {"300 K": 3.4e+21, "600 K": 3.5e+21, "900 K": 3.5e+21}, "fermi_level_above_the_conduction_band_bottom_eV": {"300 K": [0.82, 0.82, 0.82, 0.88], "600 K": [0.82, 0.82, 0.82, 0.89], "900 K": [0.82, 0.82, 0.82, 0.89]}, "conductivity_mass_in_electron_masses": {"300 K": [1.9, 1.9, 1.9, 2.0], "600 K": [1.9, 1.9, 1.9, 2.0], "900 K": [2.0, 2.0, 2.0, 2.0]}, "seebeck_mass_in_electron_masses": {"300 K": [null, null, null, null], "600 K": [0.3, 0.3, 0.3, 0.34], "900 K": [0.4, 0.4, 0.4, 0.43]}, "overlap_of_these_bands_eV": 1.47}, "ground_state": {"method": "r²SCAN", "program": "dft", "energy_above_hull_meV_per_atom": 10, "magnetic_order": "none"}, "notes_on_the_results": {"notes": ["The bands are r²SCAN's, corrected by a fit to HSE06's own levels at 39 k-points. Near the edges the fit misses a point that is left out of it by about 8 meV, on average.", "The bands have an overlap of 1.47 eV, against an overlap of 1.19 eV in r²SCAN with spin–orbit coupling. A narrow gap or an overlap can change much with the method, and these results with it. HSE06 places f bands only roughly, so these results would be unreliable if the narrow f bands of La lay near a band edge, which this calculation doesn't tell.", "Within 0.3 eV of their bottom, the conduction bands have minima at Z (one valley) and at R (2 valleys, 0.17 eV higher). Valleys with a barrier of under 15 meV between them count as one.", "BoltzTraP2 interpolated the bands from 715 k-points that symmetry leaves distinct, and misses further points in and around the overlap by about 3 meV.", "If the real crystal has a gap, even HSE06 may leave it too narrow or closed, since the structure was relaxed without one, which can move the bonds that set it.", "The undoped crystal's own electrons and holes change the coefficient by 10 μV/K or more up to 10²¹ per cm³ at 300 K, up to 10²¹ at 600 K and up to 10²¹ at 900 K, and the second set's often at heavier doping and lower temperature too. Those values, of which some even have their sign reversed, hang on the overlap, and on giving electrons and holes the same relaxation time.", "The undoped values hang on the overlap, and the coefficient above all on the assumption that electrons and holes have the same relaxation time.", "No doping that was calculated gives the coefficient the carriers' own sign, so they have no power factor.", "The remaining notes are on the crystal's structure and ground state.", "The crystal lies 10 meV per atom above another structure of this formula, one from our own calculations in space group P-1."]}, "run_times": {"this_property": ["r²SCAN+SOC single point with band energies, 17 runs (18 atoms, 216 k-points): from 23 s (bands at 4 k-points) to 53 s (bands at 65 k-points) on 16 vCPUs (AMD EPYC), summing to 12 min.", "Gaussian-process model of a hybrid's correction to the bands, 3 runs: 1 to 2 s each on 4 vCPUs (Intel Xeon), summing to 5 s.", "HSE06+SOC single point with band energies, 5 runs (18 atoms, 45 k-points, bands at 6 k-points, light settings): 99 s to 1.8 min each on 32 vCPUs (AMD EPYC), summing to 8.5 min.", "BoltzTraP2, band interpolation and Boltzmann transport (18 atoms, 17 bands, 715 irreducible k-points): 20 s on 4 vCPUs (Intel Xeon).", "BoltzTraP2, band interpolation and search for valleys (18 atoms, 17 bands, 715 irreducible k-points): 13 s on 4 vCPUs (Intel Xeon).", "Together these used 7.8 vCPU-hours."]}}